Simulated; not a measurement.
{"formula": "NiGa2", "space_group": "Fm-3m", "property": "orbital make-up of the electronic states", "method": {"name": "r²SCAN, with Löwdin's projections of the states", "program": "our DFT code", "known_error": "In our tests on 61 crystals, our DFT code and VASP agreed within 0.05 eV on a centre and 1 point on a share nine times in ten, but another choice of orbitals often changes a share by 10 to 60% of itself, and typically moves a centre by 0.1 eV, or by 0.3 for an early metal's d and 0.7 for a metal's p."}, "notes": ["Our DFT code projects the states on free atoms' orbitals, made orthogonal by Löwdin's method, and our own script averages over energy, so counts and shares are approximate.", "A shell's centre is the mean energy of the middle 80% of its filled states, over all its element's atoms, and its marks are the means around their 10% and 90% points. Its count includes its share of the bonds, so a formally empty shell has one too.", "Energies are from the Fermi level, and states are counted down to −12 eV, or −17 for Ga 4s and Ga 4p. A shell may have gaps between its marks, so its centre is a mean and needn't be a level. Weight in a distant band can pull a mark far out, and the centre too.", "Densities of states are of both spins, and are converged to about 5%, except beside narrow peaks and in dips. Those at the Fermi level are averaged over about 0.1 eV, so beside a steep edge they take in its tail.", "The rest of the states lies in shells that aren't named, such as most elements' outer s, or in no orbital, as between the atoms. Most metals' empty p shells aren't projected on, so their neighbours' counts and shares take in part of that weight."], "caution": "The crystal's structure or ground state is in some doubt; see the notes after the results.", "values": {"filled_shells": {"Ni 3d": {"electrons_per_atom": 8.9, "centre_eV": -2.17, "lower_mark_eV": -3.5, "upper_mark_eV": -1.1}, "Ga 4s": {"electrons_per_atom": 1.1, "centre_eV": -6.63, "lower_mark_eV": -9.9, "upper_mark_eV": -2.6}, "Ga 4p": {"electrons_per_atom": 2.1, "centre_eV": -3.81, "lower_mark_eV": -8.5, "upper_mark_eV": -0.7}}, "states_at_the_fermi_level_per_eV_per_atom": 0.39, "mean_states_per_eV_per_atom_in_ranges_from_the_fermi_level": {"−1.5 to 0 eV": 0.54, "−0.3 to 0 eV": 0.42, "0 to 0.3 eV": 0.37, "0 to 1.5 eV": 0.3}, "shares_at_the_fermi_level_percent": {"Ga 4p": 52, "Ni 3d": 34, "Ga 4s": 8, "the rest": 5}, "states_at_the_fermi_level_per_eV_per_atom_of_its_element": {"Ni 3d": 0.4, "Ga 4s": 0.049, "Ga 4p": 0.31}}, "structure": {"cell": {"a": 5.626}, "sites": [["Ni", "4a", 0, 0, 0], ["Ga", "8c", 0.25, 0.25, 0.25]], "relaxed_in": "r²SCAN", "starting_structure": "a calculated one from the Alexandria database"}, "ground_state": {"method": "r²SCAN", "program": "our DFT code", "energy_above_hull_meV_per_atom": 47, "magnetic_order": "none"}, "notes_on_the_results": {"notes": ["Within 1.5 eV of the Fermi level the density of states, per eV and atom and averaged over about 0.1 eV, is highest (0.68) at the lower end of that range. Within 1.5 eV of the Fermi level it is lowest (0.24) at +1.25 eV.", "The remaining notes are on the crystal's structure and ground state.", "Another structure of this formula, one from Alexandria in space group I4/mmm, lies 17 meV per atom below the crystal."]}, "run_times": {"this_property": ["Our DFT code, r²SCAN single point with density of states (3 atoms, 11×11×11 k-mesh, 20×20×20 k-mesh for the density of states): 8 s on 4 vCPUs (AMD EPYC)."]}}